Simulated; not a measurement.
{"formula": "BaZnSnF6", "space_group": "P3", "property": "refractive index and optical absorption", "method": {"name": "r²SCAN by independent particles, moved to HSE06's gap, without excitons, local fields, phonons or spin–orbit coupling", "program": "dft", "known_error": "In our tests on 54 crystals with direct gaps over 1.2 eV, it missed the refractive index measured below the gap by 3% on average, while Abbe numbers were about a quarter too high, and absorption near the edge was often only half the measured."}, "notes": ["The onsets rest on HSE06's gap, which is too narrow in such halides, and leave out excitons, which lower a real edge and so take back part of that error. In our tests on five, that gap lay from 1.5 eV under the measured edge of absorption to 0.3 above it.", "The remaining notes are on the crystal's structure and ground state.", "The gap of a halide in r²SCAN is typically 25 to 35% too narrow, by our tests."], "structure": {"cell": {"a": 5.852, "c": 4.541}, "sites": [["Ba", "1a", 0, 0, 0], ["Zn", "1b", "1/3", "2/3", 0.3567], ["Sn", "1c", "2/3", "1/3", 0.4383], ["F", "3d", 0.1032, 0.7852, 0.5371], ["F", "3d", 0.4678, 0.0173, 0.1078]], "relaxed_in": "r²SCAN", "starting_structure": "a calculated one from the Alexandria database"}, "values": {"refractive_index_at_long_wavelengths": 1.68, "electronic_permittivity": 2.82, "refractive_index_at_589_nm": 1.71, "refractive_index_at_589_nm_by_polarisation": {"across c": 1.72, "along c": 1.67}, "birefringence_at_long_wavelengths": 0.049, "birefringence_at_589_nm": 0.056, "abbe_number": 38, "onset_of_direct_absorption_at_1_per_μm_eV": 5.76, "onset_above_band_gap_eV": 0.32, "onset_of_direct_absorption_at_10_per_μm_eV": 5.79, "direct_absorption_at_589_nm_per_μm": 0, "efficiency_of_an_ideal_solar_cell_0.5_μm_thick_by_direct_absorption_percent": 0.0}, "ground_state": {"method": "r²SCAN", "program": "dft", "energy_above_hull_meV_per_atom": 48, "magnetic_order": "none"}, "notes_on_the_results": {"notes": ["Every transition is moved up by 0.83 eV, which makes the least direct gap 5.76 eV, as in HSE06. The band gap in HSE06 is 5.44 eV, and without phonons nothing is absorbed between the two.", "The transition across r²SCAN's least direct gap, at M, is allowed: its Kane energy 2|p|²/m is 3.41 eV, as a mean over polarisations (5.1 across c and 0.00 along c).", "Some polarisation reaches 1 per μm at 5.76 eV, and at 6.12 eV all of them do, a spread of 0.35 eV. By axis, it is first reached at 5.76 eV across c and 6.12 eV along c.", "Up to 13 eV, the mean ε₂, smoothed, has 5 peaks, of which the lowest in energy and the most prominent are 3.1 at 6.3 eV, 3.1 at 6.8 eV, 2.3 at 9.6 eV and 2.4 at 12.6 eV."]}, "run_times": {"this_property": ["HSE06 single point with band energies (9 atoms, 4×4×4 k-mesh, bands at 1 k-point): 22 s on 16 vCPUs (AMD EPYC).", "r²SCAN single point with independent-particle optics, 2 runs (9 atoms, 150 k-points): 14 s (1 k-point for the optics, 24 empty bands) and 16 min (34 empty bands) on 4 vCPUs (AMD EPYC).", "Together these used 69 vCPU-minutes."]}}